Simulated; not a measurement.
{"formula": "MgCu5", "space_group": "P-62m", "property": "orbital make-up of the electronic states", "method": {"name": "r²SCAN, with Löwdin's projections of the states", "program": "our DFT code", "known_error": "In our tests on 61 crystals, our DFT code and VASP agreed within 0.05 eV on a centre and 1 point on a share nine times in ten, but another choice of orbitals often changes a share by 10 to 60% of itself, and typically moves a centre by 0.1 eV, or by 0.3 for an early metal's d and 0.7 for a metal's p."}, "notes": ["Our DFT code projects the states on free atoms' orbitals, made orthogonal by Löwdin's method, and our own script averages over energy, so counts and shares are approximate.", "A shell's centre is the mean energy of the middle 80% of its filled states, over all its element's atoms, and its marks are the means around their 10% and 90% points. Its count includes its share of the bonds, so a formally empty shell has one too.", "Energies are from the Fermi level, and states are counted down to −12 eV. A shell may have gaps between its marks, so its centre is a mean and needn't be a level. Weight in a distant band can pull a mark far out, and the centre too.", "Densities of states are of both spins, and are converged to about 5%, except beside narrow peaks and in dips. Those at the Fermi level are averaged over about 0.1 eV, so beside a steep edge they take in its tail."], "caution": "Some of these results are doubtful; see the notes after them.", "structure": {"cell": {"a": 4.537, "c": 4.199}, "sites": [["Mg", "1a", 0, 0, 0], ["Cu", "2c", "1/3", "2/3", 0], ["Cu", "3g", 0.3607, 0, 0.5]], "relaxed_in": "r²SCAN", "starting_structure": "a calculated one from the Alexandria database"}, "values": {"filled_shells": {"Cu 3d": {"electrons_per_atom": 9.8, "centre_eV": -3.09, "lower_mark_eV": -4.4, "upper_mark_eV": -2.0}}, "states_at_the_fermi_level_per_eV_per_atom": 0.29, "mean_states_per_eV_per_atom_in_ranges_from_the_fermi_level": {"−1.5 to 0 eV": 0.35, "−0.3 to 0 eV": 0.3, "0 to 0.3 eV": 0.28, "0 to 1.5 eV": 0.28}, "shares_at_the_fermi_level_percent": {"Cu 3d": 24, "the rest": 76}, "states_at_the_fermi_level_per_eV_per_atom_of_its_element": {"Cu 3d": 0.082}}, "ground_state": {"method": "r²SCAN", "program": "our DFT code", "energy_above_hull_meV_per_atom": 52, "magnetic_order": "none"}, "notes_on_the_results": {"notes": ["Within 1.5 eV of the Fermi level the density of states, per eV and atom and averaged over about 0.1 eV, is highest (0.41) at −1.45 eV. Within 1.5 eV of the Fermi level it is lowest (0.27) at the upper end of that range.", "The rest of the states lies in shells that aren't named, such as most elements' outer s, or in no orbital, as between the atoms. At the Fermi level it is so large that the named shells are a poor description. Most metals' empty p shells aren't projected on, so their neighbours' counts and shares take in part of that weight."]}, "run_times": {"this_property": ["Our DFT code, r²SCAN single point with density of states (6 atoms, 9×9×9 k-mesh, 4,624-point k-mesh for the density of states): 47 s on 4 vCPUs (AMD EPYC)."]}}